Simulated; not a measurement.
{"formula": "CsK2WF6", "space_group": "P2_1/c", "property": "band gap", "method": {"name": "HSE06, without phonons or spin–orbit coupling", "program": "dft", "known_error": "In our one test on a magnet of a 4d or 5d metal HSE06's gap was about 2 eV wider than the measured one, and in 44 magnetic insulators of 3d metals it missed by 0.7 eV on average."}, "notes": ["The least direct gap is taken within one spin.", "Excitations within a partly filled d shell can absorb light far below this gap.", "Spin–orbit coupling, which is left out, may change this gap.", "An atomic sphere holds only a third to three quarters of a 4d or 5d ion's spin.", "Coordinates of k are in the reciprocal axes of the conventional cell.", "The remaining notes are on the crystal's structure and ground state.", "The gap in r²SCAN+U may be too narrow, but a U on Mo or W can also open a gap in a crystal that is really a metal.", "The magnetic orders were compared without spin–orbit coupling, which is strong on W, and can change which is lowest.", "r²SCAN+U can choose the wrong magnetic order, or give one to a crystal that really has none."], "caution": "The crystal's structure or ground state is in some doubt; see the notes after the results.", "structure": {"cell": {"a": 6.388, "b": 6.857, "c": 10.833, "beta": 124.75}, "sites": [["Cs", "2a", 0, 0, 0], ["K", "4e", 0.2193, 0.0268, 0.7266], ["W", "2d", 0.5, 0, 0.5], ["F", "4e", 0.1997, 0.1452, 0.4829], ["F", "4e", 0.2295, 0.7186, 0.8757], ["F", "4e", 0.4408, 0.1324, 0.309]], "relaxed_in": "r²SCAN+U (U = 3 eV on W)", "starting_structure": "a calculated one from the Alexandria database"}, "values": {"band_gap_eV": 2.66, "gap_type": "indirect", "valence_top_at": "zone-boundary point k = (0.5, 0, 0)", "conduction_bottom_at": "Γ", "least_direct_gap_eV": 2.71, "least_direct_gap_at": "Γ", "band_gap_with_spin_orbit_eV": null, "sizes_of_the_largest_moments_within_atomic_spheres_μB": {"W": 1.5}}, "ground_state": {"method": "r²SCAN+U", "program": "dft", "energy_above_hull_meV_per_atom": 37, "band_gap_eV": 2.92, "band_gap_with_spin_orbit_eV": 2.82, "magnetic_order": "ferromagnetic", "kind_of_order_is_decided_in_this_method": false}, "notes_on_the_results": {"notes": ["Both edges belong to the majority spin.", "HSE06 with spin–orbit coupling isn't set up here for magnets. The change that the coupling makes in r²SCAN+U would leave a gap of 2.57 eV, but what it does to this partly filled shell there needn't hold in HSE06.", "The remaining notes are on the crystal's structure and ground state.", "The lowest calculated mixture of competing phases rests on the fitted energy of W, with which that metal's compounds are usually off by 0.1 eV for each of its atoms, and seldom by over 0.3. Alloys and other metal-rich compounds of W are left out in r²SCAN+U, and one of them might lower the mixture.", "The magnetic order is undecided, since the lowest states are too close to rank with confidence.", "The gap depends on the order: in r²SCAN+U and on the same k-points, another state, with opposed spins and no net moment, has a gap that is 0.09 eV wider."]}, "run_times": {"this_property": ["HSE06 single point with band energies (20 atoms, 24 k-points, bands at 4 k-points, spin-polarised): 85 s on 16 vCPUs (Intel Xeon).", "PBEsol+U single point (20 atoms, 8 k-points, spin-polarised): 17 s on 4 vCPUs (Intel Xeon).", "HSE06 single point (20 atoms, 24 k-points, spin-polarised): 68 s on 16 vCPUs (Intel Xeon).", "Together these used 42 vCPU-minutes."]}}